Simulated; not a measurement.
{"formula": "Sc2Au3Zn", "space_group": "P-3m1", "property": "plasma frequency and Fermi velocity", "method": {"name": "r²SCAN", "program": "The DFT code and BoltzTraP2 26.3.1", "known_error": "In our tests on 28 metals, its plasma frequencies missed the measured ones by 13% in the median and were mostly too high, most of all in the magnets Fe and FeSn, at 1.7 and 2.6 times the measured."}, "notes": ["BoltzTraP2 interpolated the bands from 846 irreducible k-points. The sums over the Fermi surface are at 300 K, without spin–orbit coupling. The plasma frequency is Drude's, unscreened. All electrons are taken to have one mean free path λ, which isn't calculated. Correlations that make electrons heavier are left out."], "structure": {"cell": {"a": 4.682, "c": 11.453}, "sites": [["Sc", "1a", 0, 0, 0], ["Sc", "1b", 0, 0, 0.5], ["Sc", "2d", "1/3", "2/3", 0.1821], ["Au", "2c", 0, 0, 0.2491], ["Au", "2d", "1/3", "2/3", 0.4265], ["Au", "2d", "1/3", "2/3", 0.9275], ["Zn", "2d", "1/3", "2/3", 0.6685]], "relaxed_in": "r²SCAN", "starting_structure": "a calculated one from the Alexandria database"}, "values": {"plasma_frequency_eV": 4.14, "rms_fermi_velocity_1e5_m_per_s": 4.94, "resistivity_times_mean_free_path_1e-16_ohm_m2": 15.1, "lowest_plasma_frequency_eV": 3.76, "highest_plasma_frequency_eV": 4.32, "resistivity_times_mean_free_path_along_best_axis_1e-16_ohm_m2": 13.9, "resistivity_times_mean_free_path_along_worst_axis_1e-16_ohm_m2": 18.2}, "ground_state": {"method": "r²SCAN", "program": "dft", "energy_above_hull_meV_per_atom": 64, "magnetic_order": "none"}, "notes_on_the_results": {"notes": ["The plasma frequency is 4.32 eV in the ab plane and 3.76 along c, with a root mean square of 4.14. On their own k-mesh, these sums have 0.49 states per eV and atom at the Fermi level.", "The resistivity times λ is 13.9 × 10⁻¹⁶ Ω m² in the ab plane and 18.2 along c, with a harmonic mean of 15.1."]}, "run_times": {"this_property": ["r²SCAN single point with band energies (12 atoms, 243 k-points, bands at 50 k-points): 12 s on 4 vCPUs (AMD EPYC).", "r²SCAN single point with band energies, 6 runs (12 atoms, 243 k-points): from 6 s (bands at 119 k-points) to 59 s (bands at 320 k-points) on 16 vCPUs, summing to 2.7 min.", "BoltzTraP2, band interpolation and Boltzmann transport, 4 runs (12 atoms): from 4 s (6 bands, 50 irreducible k-points) to 8 s (7 bands, 846 irreducible k-points) on 4 vCPUs, summing to 26 s.", "Together these used 46 vCPU-minutes."]}}